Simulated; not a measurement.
{"formula": "SrAl3AmO7", "space_group": "Cmm2", "property": "altermagnetism and spin splitting", "method": {"name": "r²SCAN", "program": "dft", "known_error": "Its classing of a given order agreed with a second analysis for all 137 antiferromagnets in our tests, so it is as sure as the calculated order and structure."}, "notes": ["The values leave out spin–orbit coupling.", "The remaining notes are on the crystal's structure and ground state.", "Nearly all the compounds of Am from which the hull is built are copies of like elements' compounds, so a missing competing phase is likelier than usual.", "A partly filled 5f shell has several states in r²SCAN, and a calculation can end in one that is up to 0.1 eV per atom above the lowest, with another gap and another ranking of the magnetic orders. In our tests against measurement, r²SCAN bound trivalent americium too weakly, by about 0.8 eV for each Am atom, and tetravalent by 0.4. So it can make americium divalent where it really isn't.", "The moments on americium are the spins alone, without the orbital moment. In trivalent americium, the usual kind, the orbital moment cancels the spin, so americium may really have no moment.", "r²SCAN puts the filled 5f levels of americium too high and the empty ones too low, so the real gap may be much wider than r²SCAN's, as it was by 1.5 to 2 eV in our tests of three dioxides.", "The ground state's band edges weren't searched for again with spin–orbit coupling, so its gap with that may be too wide. The ground state's two gaps alone don't show whether spin–orbit coupling has inverted the bands.", "With spin–orbit coupling a gap in r²SCAN is usually too narrow, unless the bands are inverted, so it needn't be nearer the real one than the gap without.", "r²SCAN can choose the wrong magnetic order, or give one to a crystal that really has none."], "caution": "Some of these results are doubtful; see the notes after them.", "values": {"is_altermagnet": false, "largest_spin_moment_within_a_sphere_μB": 5.43, "best_other_order_less_best_altermagnet_meV_per_magnetic_atom": -0.3}, "structure": {"cell": {"a": 11.062, "b": 11.134, "c": 5.19}, "sites": [["Sr", "4e", 0, 0.1615, 0], ["Al", "4c", 0.25, 0.25, 0.4942], ["Al", "4d", 0.1461, 0, 0.5298], ["Al", "4e", 0, 0.3584, 0.4528], ["Am", "4d", 0.3382, 0, 0.9782], ["O", "2a", 0, 0, 0.6494], ["O", "2b", 0, 0.5, 0.3052], ["O", "4d", 0.1548, 0, 0.1968], ["O", "4e", 0, 0.3697, 0.7879], ["O", "8f", 0.1254, 0.2903, 0.3054], ["O", "8f", 0.2164, 0.1233, 0.6871]], "relaxed_in": "r²SCAN", "starting_structure": "a guess, made by putting other elements into another crystal's structure, with its cell estimated from like compounds, by learned potentials and a fit to DFT's volumes"}, "ground_state": {"method": "r²SCAN", "program": "dft", "energy_above_hull_meV_per_atom": 13, "magnetic_order": "antiferromagnetic"}, "notes_on_the_results": {"notes": ["In the calculated order, spins are opposed in all of the Am–Am pairs at 3.58 Å and in all at 5.19 Å. The real crystal's pattern can be another.", "It isn't an altermagnet, since a translation takes one spin's atoms to the other's, which makes the two spins' bands the same at every k-point. Of the orders that were searched, the best altermagnet lies within 1 meV per Am of it, which is too close to rank. That compares the best order of each sort on the structure and k-points of the search's rougher runs, and so leaves out what each gains by relaxing."]}}